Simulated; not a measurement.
{"formula": "Li2Mg2(SO4)3", "space_group": "Pbcn", "property": "point defect", "of": {"defect": "Zn on Li's site"}, "method": {"name": "r²SCAN supercell at one k-point, searched from several starting structures in PBEsol, corrected for its size, and set against HSE06's band edges", "program": "VASP 6.6.1, with our DFT code for the band edges and the permittivity, and pydefect 0.10.1 for the correction"}, "notes": ["Charges from +1 to −1 were calculated, in a supercell of 76 atoms whose images lie 8.6 Å apart. There, at one mean-value k-point, away from Γ, VASP relaxed twelve defect structures with PBEsol, and then, with r²SCAN, the best at each charge that the defect held. A relaxation stops, often at its first step in the second functional, once it is predicted to gain under 4 meV more in the first or 8 meV in the second, and that gain is counted. One that runs out of steps may have up to 50 meV left. The size correction (after Kumagai and Oba) uses a static permittivity of 5.2 to 5.5 by axis.", "The remaining notes are on the crystal's structure and ground state.", "The gap in r²SCAN is typically 20 to 30% too narrow, by our tests."], "caution": "Some of these results are doubtful; see the notes after them.", "structure": {"cell": {"a": 12.143, "b": 8.56, "c": 8.707}, "sites": [["Li", "8d", 0.1808, 0.2146, 0.2233], ["Mg", "8d", 0.1106, 0.2542, 0.5417], ["S", "4c", 0, 0.4528, 0.25], ["S", "8d", 0.1484, 0.1049, 0.8953], ["O", "8d", 0.0353, 0.1483, 0.9305], ["O", "8d", 0.0629, 0.4535, 0.6412], ["O", "8d", 0.0786, 0.3491, 0.332], ["O", "8d", 0.16, 0.0672, 0.3925], ["O", "8d", 0.1819, 0.1671, 0.7432], ["O", "8d", 0.2226, 0.1697, 0.015]], "relaxed_in": "r²SCAN", "starting_structure": "a measured one from the Crystallography Open Database"}, "values": {"host_band_gap_eV": 7.77, "stable_charges": [1, -1], "further_charges_may_be_stable": true, "transition_levels": [{"charges": "+1/-1", "above_valence_band_eV": 5.23, "below_conduction_band_eV": 2.53}], "formation_energy_with_fermi_level_at_valence_band_top_eV": {"+1": -2.32, "0": 2.94, "-1": 8.14}, "formation_energy_with_fermi_level_in_mid_gap_eV": 1.56, "growth_for_these_energies": {"favours_the_defect": "most", "chemical_potentials_from_elements_at_0_K_eV": {"Zn": -1.42, "Li": -3.21}, "in_equilibrium_with": ["solid MgSO₄ from the Materials Project", "solid ZnO from the Materials Project", "solid ZnS from the Materials Project", "solid ZnSO₄ from the Materials Project"]}, "capture_of_a_carrier": {"charge_before": -1, "captures": "hole", "zero_phonon_line_eV": 5.2, "relaxation_energy_eV": 1.68, "mean_phonon_energy_meV": 49, "huang_rhys_factor": 34.2, "classical_barrier_to_nonradiative_capture_eV": 1.84, "emission_peak_if_radiative_eV": 3.52, "emission_width_at_300_K_eV": 0.79}}, "ground_state": {"method": "r²SCAN", "program": "our DFT code", "energy_above_hull_meV_per_atom": 0, "magnetic_order": "none"}, "notes_on_the_results": {"notes": ["Aligned by the mean electrostatic potential, HSE06's valence-band top lies 0.87 eV below r²SCAN's, and its conduction-band bottom 0.40 eV above r²SCAN's, whose gap is 6.50 eV with the supercell's settings. Unless it is said below, a deep level stays put while those edges move, so its depth changes by that edge's shift.", "The level (+1/−1) takes more than one electron at once, but there the charge 0 lies 0.03 eV higher, so near that a negative U isn't shown.", "At a charge of +1, it has 4 O at 1.91 to 2.01 Å, where Li had 4 O at 1.92 to 1.96 Å. At a charge of −1, it has 9 O at 2.50 to 3.05 Å, 1 Li at 2.90 Å and 1 S at 2.91 Å, where Li had 4 O at 1.92 to 1.96 Å (of which 1 O is now 3.90 Å away), and lies 1.9 Å off the site.", "At a charge of −1 the defect can capture a hole from the valence-band top, which frees 5.20 eV. The atoms then move, by 6.8 amu^½ Å in mass-weighted distance, and give 1.68 eV to phonons, so the emission peaks at 3.52 eV. Of that relaxation, 0.43 eV is the correction for the cell's size, mostly for the ions' polarisation beyond it. The motion and its forces are only those within the cell. By the forces that set off that motion, the phonons' mean energy is 49 meV, and so the Huang–Rhys factor is 34. That makes the band 0.68 eV wide at half its height in the cold, and 0.79 eV at 300 K. The two states' parabolas cross 1.8 eV up, which is the classical barrier to capture without light. Any error in HSE06's gap passes into these energies. This capture is at the level (0/−1), 5.20 eV above the valence-band top and 2.56 eV below the conduction-band bottom. That isn't among the levels above, since the state at a charge of 0 misses being stable by 0.03 eV where it comes nearest. In that state, with one unpaired electron and 65% of the atoms' spin on one Zn, it has 3 O at 2.12 to 2.18 Å, where Li had 4 O at 1.92 to 1.96 Å (of which 1 O is now 3.09 Å away), and lies 1.1 Å off the site. Stiff modes rule the phonons' mean energy, so the Huang–Rhys factor is a lower bound. The hole is taken from its band's edge, though by this method it first traps itself in this crystal, by 1.05 eV, which would lower the zero-phonon line by as much. In our tests in GaN, this method's emission peaks were 0.15 to 0.9 eV too low.", "O₂ is taken as no richer than at 1000 K and 1 bar, and all else is at 0 K. With the Fermi level less than 2.32 eV above the valence-band top its energy is below zero, so it would form until it had pushed the Fermi level back.", "Only the nearest neighbours are listed, so longer bonds may be left out. HSE06 often makes so wide a gap too narrow, by a few tenths of an eV or, in the widest, by over 2 eV, so levels may lie further from one edge or both than is given, and one just inside the true gap may be missed. The edges' error also passes into the formation energies of charged states, and of those with a shallow or localised carrier."], "on_the_method": {"known_error": "Twenty donors' levels were 0.15 eV from measured ones on average, but the seven deeper than 0.1 eV were 0.4 off and the worst 1.4; formation energies were 0.5 eV off for Schottky and Frenkel pairs, nearly all in halides, and a like calculation of neutral oxygen vacancies was 0.8 eV off."}}, "run_times": {"this_property": ["Our DFT code, r²SCAN single point (76 atoms, 18 k-points): 9 s on 16 vCPUs (AMD EPYC).", "Our DFT code, HSE06 single point (76 atoms, 8 k-points): 5.8 min on 32 vCPUs (Intel Xeon).", "Our DFT code, r²SCAN single point with band energies (76 atoms, 24 k-points, bands at 4 k-points): 12 s on 16 vCPUs (AMD EPYC).", "Our DFT code, r²SCAN DFPT Γ-point phonons, permittivity and Born charges with their ground state (76 atoms, 18 k-points, further k-points of its own for the field's response): 9.7 min on 16 vCPUs (Intel Xeon).", "pydefect, finite-size charge corrections, 12 runs: 2 to 3 s each on 4 vCPUs (AMD EPYC), summing to 30 s.", "Its runs, timed or not, include those on the perfect crystal, and any on an element, but not those behind its hull of competing phases."]}}